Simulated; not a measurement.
{"formula": "Co7NiSi16", "space_group": "Fm-3m", "property": "lattice thermal conductivity", "of": {"temperature_K": 600}, "method": {"name": "the phonons' Boltzmann equation with three-phonon, four-phonon and isotope scattering but none by electrons, and wave-like tunnelling between branches, on forces from r²SCAN", "program": "The DFT code, phono3py 4.13 and FourPhonon 1.3, with our own scripts for the force constants", "known_error": "In our test on six metals, against the lattice's part in published calculations that have the electrons' scattering, three came within 15% and three were about 2 to 4 times too high, and four carbides and nitrides that we checked for their high values were 4 to 9 times too high."}, "notes": ["The conductivity is the ordered model's. Scattering by disorder is left out, so the disordered alloy's may be several times lower, above all where it mixes unlike masses.", "The conductivity is a mean over directions, for the perfect lattice as it is at 0 K, whether or not that survives to this temperature.", "The force constants were fitted to the forces in 32 randomly displaced supercells, without the long-range forces of Born charges, which need a gap.", "In r²SCAN the crystal has no gap, or one of under 0.1 eV. Heat that electrons carry, which is most of a good metal's, is left out, and so is their scattering of phonons. In our test, InAs, InSb and black phosphorus, whose calculated gaps are under 0.1 eV, came within 13% of their measured conductivities. Cu, TiC and θ-TaN came within 15% of the lattice's part in published calculations that have that scattering, but W was 4 times as high. Al was about 2 to 3.5 times as high as published even without it. TiN, HfN, TaC and NbC, which were checked for their high values, were 4 to 9 times as high as published lattice parts.", "The strongest bonds set the cubic forces' share, which says little of a loosely held atom.", "The carriers' medians are weighted by the heat that each mode carries, and that of the free path needn't be the product of the other two. These medians follow whichever modes still carry the heat, so more scattering can raise them.", "Branches are counted from the lowest at each wavevector.", "The phonons' mesh has 343 wavevectors, and a listed mode's share of the heat is that of all its equivalent wavevectors together. The modes nearest Γ also stand for the longer waves that the mesh misses, so their shares, and those of the lowest frequencies, depend on the mesh.", "Tunnelling between branches is in the conductivity, and is left out of the shares of the heat and of the medians. Tunnelling isn't calculated again for any figure in grains, with one isotope or without four-phonon scattering.", "The grains' walls are taken to scatter every phonon.", "This cell is nearly made up of copies of a smaller one, whose branches it folds together, so tunnelling's share isn't settled. In our test, on structures that a learned potential relaxed and with its forces, practically pure MgO, Si and AlN in cells of 16 to 64 atoms got 11 to 25% less conductivity than in their own cells, and up to 22% of it counted as tunnelling, against under 1%.", "The heat capacity and the diffusivity too are the vibrations' alone.", "The supercells' electrons are smeared by 0.2 eV, which weakens any anomaly that comes from the Fermi surface.", "Wavevectors q are in the reciprocal axes of the conventional cell."], "structure": {"cell": {"a": 10.639}, "sites": [["Co", "4a", 0, 0, 0], ["Co", "24d", 0, 0.25, 0.25], ["Ni", "4b", 0.5, 0.5, 0.5], ["Si", "32f", 0.1248, 0.1248, 0.1248], ["Si", "32f", 0.3737, 0.3737, 0.3737]], "relaxed_in": "r²SCAN", "starting_structure": "an ordered model of a disordered alloy, made by putting other elements into a structure from the Materials Project or the Crystallography Open Database and relaxing it with the learned potential PET-OMat"}, "values": {"conductivity_W_per_m_K": 11, "isotopically_pure_conductivity_W_per_m_K": 11, "conductivity_in_100_nm_grains_W_per_m_K": 8.6, "lattice_thermal_diffusivity_mm2_per_s": 3.5, "isochoric_heat_capacity_MJ_per_m3_K": 3.16, "heat_carriers": {"median_free_path_nm": 16, "median_speed_km_per_s": 4.1, "median_lifetime_ps": 3.5, "percent_of_heat_capacity_that_carries_half_the_heat": 1.8}, "frequency_below_which_heat_is_carried_cm-1": {"50%": 112, "90%": 268}, "percent_of_heat_by_frequency_cm-1": {"0 to 50": 10, "50 to 100": 34, "100 to 150": 21, "150 to 200": 17, "200 to 250": 7, "250 to 300": 6, "300 to 350": 5, "over 350": 1}, "percent_of_heat_by_branch": {"1": 15, "2": 14, "3": 23, "4": 3, "5": 3, "6": 1, "7 to 72": 40}, "modes_that_carry_the_most_heat": [{"branch": 3, "at": "q = (1/7, 1/7, 1/7)", "equivalent_wavevectors": 8, "frequency_cm-1": 63, "speed_km_per_s": 8.0, "lifetime_ps": 24, "percent_of_heat": 9.1}, {"branch": 3, "at": "q = (2/7, 0, 0)", "equivalent_wavevectors": 6, "frequency_cm-1": 65, "speed_km_per_s": 7.1, "lifetime_ps": 20, "percent_of_heat": 4.2}, {"branch": 3, "at": "q = (3/7, 1/7, 1/7)", "equivalent_wavevectors": 24, "frequency_cm-1": 112, "speed_km_per_s": 7.2, "lifetime_ps": 5.9, "percent_of_heat": 3.9}, {"branch": 3, "at": "q = (2/7, 2/7, 0)", "equivalent_wavevectors": 12, "frequency_cm-1": 98, "speed_km_per_s": 7.3, "lifetime_ps": 8.6, "percent_of_heat": 3.2}, {"branch": 1, "at": "q = (2/7, 0, 0)", "equivalent_wavevectors": 6, "frequency_cm-1": 41, "speed_km_per_s": 4.5, "lifetime_ps": 27, "percent_of_heat": 2.3}, {"branch": 2, "at": "q = (2/7, 0, 0)", "equivalent_wavevectors": 6, "frequency_cm-1": 41, "speed_km_per_s": 4.5, "lifetime_ps": 27, "percent_of_heat": 2.3}, {"branch": 1, "at": "q = (3/7, 1/7, 1/7)", "equivalent_wavevectors": 24, "frequency_cm-1": 58, "speed_km_per_s": 4.3, "lifetime_ps": 9.6, "percent_of_heat": 2.2}, {"branch": 2, "at": "q = (3/7, 1/7, 1/7)", "equivalent_wavevectors": 24, "frequency_cm-1": 63, "speed_km_per_s": 4.1, "lifetime_ps": 9.8, "percent_of_heat": 2.2}], "heat_capacity_weighted_anharmonic_linewidth_percent_of_frequency": 1.5, "cubic_forces_at_classical_thermal_displacements_percent_of_harmonic": 22, "four_phonon_percent_of_heat_carrying_phonons_scattering": 9, "tunnelling_percent_of_conductivity": null}, "ground_state": {"method": "r²SCAN", "program": "dft", "energy_above_hull_meV_per_atom": 0, "magnetic_order": "none"}, "notes_on_the_results": {"notes": ["The conductivity would be 10% higher without four-phonon scattering, and 3% lower in the relaxation-time approximation.", "Our own correction for the longest sound waves, which phono3py's mesh samples poorly, gives 10% of the conductivity.", "A separate calculation of its harmonic spectrum, by frozen waves, found no imaginary mode at its own wavevectors."]}, "run_times": {"this_property": ["Drawing of randomly displaced supercells: 2 s on 4 vCPUs (AMD EPYC).", "r²SCAN single point, 36 runs: from 34 s (72 atoms, 24 k-points) to 2.6 min (120 atoms, 24 k-points) on 16 vCPUs, summing to 39 min.", "phono3py and FourPhonon, phonon Boltzmann transport with three-phonon scattering and randomly sampled four-phonon processes, after a fit of force constants to given forces (24 atoms, 343 three-phonon q-points): 92 s on 16 vCPUs (Intel Xeon).", "Together these used 11 vCPU-hours."]}}